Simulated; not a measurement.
{"step": "Ir(acac)3* + O* → Ir(CH3C(O)CHC(CH2)O)(acac)2* + OH*", "abbreviations": {"acac": "acetylacetonate, C5H7O2"}, "face": "Ir(100)", "about": "Part of a network of reactions for the thermal atomic layer deposition of Ir on itself. The slab was cut from the crystal at rev-vdW-DF2's lattice (a = 3.859 Å), and is 7.7 Å thick, with its lowest 60% of atoms held. In rev-vdW-DF2 its surface energy is 22% above that of the lowest face that was tried, (111). In rev-vdW-DF2's tests of this slab with Cl, CO and an adatom, a finer k-mesh than the energies' moved an energy of adsorption by up to 0.009 eV (0.5%), a wider cell (where the site was the same) by 0.02 eV (0.9%), and more held layers by 0.06 eV (3.3%), where the percentages are of those energies' mean size. This face is as it was cut. A real clean Ir(100) takes on a denser, nearly hexagonal top layer, which many adsorbates undo, and which wasn't calculated.", "method": "Plane-wave PAW DFT in our DFT code. rev-vdW-DF2 made the structures and vibrations, from starts that learned potentials proposed, and r²SCAN+rVV10, optB88-vdW and RPBE are single points on those structures. optB88-vdW is close kin to rev-vdW-DF2, so their agreement shows little, and RPBE has no dispersion, so it binds large fragments too weakly. A star marks what is adsorbed. Each fragment is alone in its cell on a clean face, where a film that grows is crowded and rough. Energies are electronic, with no zero-point energy unless they say so. The slab is Ir125, with its lowest 75 atoms held, in a cell of 1.86 nm² by 30 Å, with a dipole correction. Its k-mesh is 2×2 shifted for structures and 3×3 shifted for energies, which are extrapolated from a Gaussian smearing of 0.2 eV. Each energy had a search for lower electronic states. rev-vdW-DF2's also tested for a magnet, and the other methods have spin only where it found one. Wavenumbers are with the slab held still, so by the reduced mass the stretch of a bond to one of its atoms is too low, by up to about half where that atom is much the lighter. Reactants and products are each at their lowest found, and apart, from runs that aren't among those timed here. For a metal complex that any cycle doses, a whole silane, H2, O2, O3 and N2O, that is only among the forms in which it lands from the gas. Atoms count as bonded within 1.22 times the sum of their covalent radii plus 0.1 Å, and hollows of different stacking aren't told apart.", "search": "The learned potential PET-MAD began 18 scans and 40 guesses with the bonds half made, and refined the lowest, which it also tried at 24 other places. Another learned potential climbed from 32 copies of the lowest tops. DFT tried 3 of the lowest paths, and a lower one may exist. Moves between sites and conformers are taken to be faster than the step. One calculator jumped between all these structures, which is the likely cause of any warning on its trajectory's energy.", "known_errors": ["Against 15 barriers of small molecules on Ru, Rh, Ir and NiAl, derived from measurements (three are those of functionals that match molecular beams, one of them RPBE), the mean absolute error was 0.41 eV (46% of the mean size) in rev-vdW-DF2, 0.50 (55%) in r²SCAN+rVV10, 0.35 (39%) in optB88-vdW and 0.16 (18%) in RPBE. On average rev-vdW-DF2 put the 7 from the gas 0.56 eV (77%) too low, the 5 splittings on the surface 0.29 eV (31%) too low and the 3 recombinations 0.28 eV (22%) too high. In rev-vdW-DF2, 29 differences between them of over 0.2 eV (0.87 on average) were 58% off, and 86% had the right sign. So rev-vdW-DF2 missed our pass mark (0.2 eV and 25%, with differences under 50% off and 85% right in sign). RPBE met it. Trends between faces are barely tested. No measured case had a halogen, a precursor or a large ligand, or was on Mo or a silicide.", "In all 26 whole reactions that were checked against tabulated enthalpies (of metal halides, carbonyls and RuO₄), all four methods put the way from the gaseous precursor to the film too far uphill, by a mean 1.6 to 1.9 eV a molecule (47% to 57% of the mean size). Their spread doesn't show this error, and how it's shared among the steps is unknown.", "A random 162 steps were searched again on PET-MAD alone, about three times as hard and from another seed. In rev-vdW-DF2 its top was over 0.1 eV lower (about 14% of a typical barrier) in 24, and that much higher in 11. Only 10 of the lower ones were converged saddles that lead to the products, and those were at most 0.5 eV lower.", "As a test of the program alone, VASP made r²SCAN+rVV10 single points on the same structures for 1099 steps of smaller fragments without spin. Its barriers differed from our DFT code's by a mean 0.004 eV (0.6% of their mean size), and by at most 0.03."], "outcome": "The top is a saddle that was converged on DFT's forces, with a negative curvature along its mode. DFT relaxations from its two sides gave the structures before and after it. Those could stop at 0.05 eV/Å, so either may be a shelf and no true minimum.", "top_above_the_reactants_eV": {"rev-vdW-DF2": 0.77, "r²SCAN+rVV10": 0.79, "optB88-vdW": 0.8, "RPBE": 0.87, "range": "0.10 eV, 12% of their mean size (0.03 eV without RPBE)"}, "reaction_energy_eV": {"rev-vdW-DF2": -2.04, "r²SCAN+rVV10": -2.48, "optB88-vdW": -1.82, "RPBE": -0.57, "range": "1.91 eV, 111% of their mean size (0.66 eV without RPBE)", "signs": "agree"}, "rates": {"about": "By transition-state theory, at kT/h over the highest in free energy of the top and the two sides, with no tunnelling, diffusion or count of equivalent paths. Where two fragments meet, a constant is per site, and is to be multiplied by both coverages. The adsorbate's atoms vibrate harmonically on a rigid slab, with imaginary modes and those under 50 cm⁻¹ raised to that, which understates the entropy of what is loosely bound.", "°C": [200, 300, 400], "forward": {"rev-vdW-DF2_zero_point_change_to_the_top_eV": -0.11, "rev-vdW-DF2_prefactor_over_the_top_at_300_°C_per_s": "9.8e+11", "log10_rate_constant_per_s": {"rev-vdW-DF2": [5.0, 6.3, 7.1], "r²SCAN+rVV10": [4.8, 6.1, 7.0], "optB88-vdW": [4.7, 5.9, 6.9], "RPBE": [3.9, 5.4, 6.4], "range": [1.1, 0.9, 0.7], "range_without_RPBE": [0.3, 0.4, 0.2]}}, "backward": {"rev-vdW-DF2_zero_point_change_to_the_top_eV": -0.05, "rev-vdW-DF2_prefactor_over_the_top_at_300_°C_per_s": "1.6e+14", "log10_rate_constant_per_s": {"rev-vdW-DF2": [-15.2, -10.0, -6.4], "r²SCAN+rVV10": [-20.1, -14.1, -9.9], "optB88-vdW": [-13.2, -8.4, -5.0], "RPBE": [-0.6, 2.0, 3.8], "range": [19.5, 16.1, 13.7], "range_without_RPBE": [6.9, 5.7, 4.9]}}}, "in_rev-vdW-DF2": {"apart": {"Ir(acac)3*": "C to 1 Ir (×4); O to 1 Ir (×2)", "O*": "O to 2 Ir", "Ir(CH3C(O)CHC(CH2)O)(acac)2*": "Ir to 1 Ir; C to 1 Ir (×6); O to 1 Ir (×3); C to 2 Ir (×2)", "OH*": "O to 2 Ir"}, "along_the_path": {"before": {"eV_against_the_top_on_the_structures_mesh": -0.75, "parting_C39–H41_Å": 1.09, "forming_H41–O44_Å": 2.36, "bonded": "C to 1 Ir (×4); O to 1 Ir (×2); O to 2 Ir"}, "top": {"eV_against_the_top_on_the_structures_mesh": 0.0, "parting_C39–H41_Å": 1.56, "forming_H41–O44_Å": 1.09, "bonded": "C to 1 Ir (×4); O to 1 Ir (×2); O to 2 Ir"}, "after": {"eV_against_the_top_on_the_structures_mesh": -0.01, "parting_C39–H41_Å": 1.75, "forming_H41–O44_Å": 1.03, "bonded": "C to 1 Ir (×4); O to 1 Ir (×2); O to 2 Ir"}}, "at_the_top": {"bonds_to_the_slab_Å": {"C20–Ir(s)": [2.1], "O21–Ir(s)": [2.15], "C22–Ir(s)": [2.21], "C34–Ir(s)": [2.1], "O35–Ir(s)": [2.21], "C36–Ir(s)": [2.2], "O44–Ir(s)": [2.03, 2.06]}, "own_bonds_Å": {"C2–C6": 1.5, "Ir1–O7": 2.01, "C6–O7": 1.29, "C6–C8": 1.4, "C8–C10": 1.4, "C10–C11": 1.5, "Ir1–O15": 2.01, "C10–O15": 1.29, "C16–C20": 1.52, "Ir1–O21": 2.01, "C20–O21": 1.43, "C20–C22": 1.52, "C22–C24": 1.46, "C24–C25": 1.5, "Ir1–O29": 2.02, "C24–O29": 1.27, "C30–C34": 1.52, "Ir1–O35": 2.03, "C34–O35": 1.42, "C34–C36": 1.51, "C36–C38": 1.49, "C38–C39": 1.41, "Ir1–O43": 2.01, "C38–O43": 1.3}, "bader_charge_e": -1.03, "bader_charges_e": {"Ir1": 1.6, "C2": 0.02, "C6": 0.73, "O7": -1.06, "C8": -0.04, "C10": 0.73, "C11": 0.03, "O15": -1.05, "C16": 0.02, "C20": 0.37, "O21": -0.95, "C22": -0.12, "C24": 0.78, "C25": 0.01, "O29": -1.06, "C30": 0.02, "C34": 0.39, "O35": -0.96, "C36": -0.12, "C38": 0.7, "C39": -0.16, "O43": -1.06, "O44": -0.92}, "work_function_eV": {"clean": 5.81, "with_it": 4.32}, "d_band_centre_of_the_bonded_atoms_when_clean_eV": -2.03, "largest_move_of_a_slab_atom_Å": 0.12, "wavenumbers_cm-1": "368i 26 47 52 57 76 83 87 90 101 105 114 140 158 169 184 195 197 202 211 218 228 231 235 251 255 268 268 276 281 302 310 326 349 357 381 401 431 453 455 465 486 507 511 529 536 541 557 595 609 632 635 641 650 662 689 708 729 773 777 787 836 856 910 931 938 945 959 971 988 1000 1004 1012 1013 1015 1018 1020 1022 1047 1055 1062 1119 1123 1140 1182 1188 1219 1269 1321 1334 1337 1341 1343 1350 1352 1384 1394 1400 1403 1404 1411 1413 1415 1417 1421 1423 1428 1451 1494 1524 1532 1604 2921 2923 2933 2937 2939 2954 2957 2994 2994 2999 3006 3011 3012 3012 3026 3038 3056 3057 3113 3123", "structure_Å": "Ir1 0.00 0.00 3.51; C2 -1.53 -1.93 7.02; H3 -2.59 -1.70 6.84; H4 -1.31 -1.83 8.09; H5 -1.37 -2.97 6.72; C6 -0.66 -1.03 6.18; O7 -0.98 -1.03 4.93; C8 0.37 -0.29 6.77; H9 0.52 -0.42 7.84; C10 1.23 0.60 6.11; C11 2.31 1.31 6.87; H12 3.29 0.98 6.49; H13 2.24 2.39 6.69; H14 2.26 1.11 7.95; O15 1.20 0.89 4.86; C16 1.83 3.10 2.92; H17 2.84 2.68 2.76; H18 1.55 2.94 3.97; H19 1.86 4.18 2.71; C20 0.83 2.42 2.00; O21 0.96 0.99 2.04; C22 -0.59 2.95 2.10; H23 -0.54 4.05 2.20; C24 -1.58 2.45 3.04; C25 -2.79 3.28 3.36; H26 -2.79 4.24 2.83; H27 -3.70 2.72 3.08; H28 -2.83 3.44 4.45; O29 -1.48 1.36 3.69; C30 -2.24 -2.87 2.88; H31 -2.33 -3.95 2.66; H32 -1.98 -2.72 3.93; H33 -3.21 -2.39 2.68; C34 -1.16 -2.25 2.00; O35 -1.18 -0.83 2.08; C36 0.20 -2.91 2.05; H37 0.01 -3.99 2.10; C38 1.27 -2.59 3.03; C39 2.14 -3.63 3.40; H40 1.78 -4.66 3.25; H41 3.19 -3.82 2.25; H42 2.83 -3.45 4.22; O43 1.44 -1.40 3.52; O44 4.01 -3.95 1.54; Ir(s) 1.21 2.86 -0.02; Ir(s) 1.24 0.14 0.10; Ir(s) -1.51 2.85 0.09; Ir(s) -1.55 -2.63 -0.03; Ir(s) -1.56 0.06 0.10; Ir(s) 1.14 -2.64 0.08; Ir(s) 3.92 -5.41 0.10; Ir(s) 3.94 -2.54 0.08"}}, "notes": ["Ir(acac)3* is taken as it lands from the gas, with no full bond from its Ir to the slab. A form with one may be much lower, and may be the one in which it lands on another face.", "Whatever has over nine atoms other than H is in a wider cell than the rest. Each energy is taken against its own cell's clean slab."], "run_times": ["a search for a fragment's poses with the learned potential PET-MAD (168 atoms): 1,965 s on 16 vCPUs (AMD EPYC).", "a search for a step's saddles with the learned potential PET-MAD (169 atoms): 2,345 s on 16 vCPUs (Intel Xeon).", "rev-vdW-DF2 search for a saddle and its ends in our DFT code, with the learned potential PET-MAD choosing the steps, 2 runs (169 atoms): 1,854 to 2,383 s each on 16 vCPUs (AMD EPYC, Intel Xeon).", "rev-vdW-DF2 relaxation of a slab in our DFT code (125 atoms): 186 s on 16 vCPUs (Intel Xeon).", "a run of our DFT code that needed more memory, 2 runs (125 to 169 atoms): 231 to 282 s each on 16 vCPUs (AMD EPYC).", "rev-vdW-DF2 single point on a slab in our DFT code, with a search for lower electronic states, 2 runs (125 to 169 atoms): 580 to 959 s each on 32 vCPUs (AMD EPYC).", "r²SCAN+rVV10 single point on a slab in our DFT code, with a search for lower electronic states, 2 runs (125 to 169 atoms): 1,051 to 2,416 s each on 16 vCPUs (Intel Xeon).", "optB88-vdW single point on a slab in our DFT code, with a search for lower electronic states, 2 runs (125 to 169 atoms): 213 to 956 s each on 16 vCPUs (AMD EPYC, Intel Xeon).", "RPBE single point on a slab in our DFT code, with a search for lower electronic states, 2 runs (125 to 169 atoms): 152 to 1,046 s each on 16 vCPUs (AMD EPYC, Intel Xeon).", "rev-vdW-DF2 single point on a slab in our DFT code, with a search for lower electronic states (125 atoms): 294 s on 16 vCPUs (Intel Xeon).", "searches for saddles and their ends with a learned potential, and not DFT (169 atoms): 11 s on one shared H100.", "rev-vdW-DF2 force constants of an adsorbate by finite differences in our DFT code, 8 runs (169 atoms): 1,521 to 5,107 s each on 16 vCPUs (AMD EPYC, Intel Xeon)."]}